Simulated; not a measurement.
{"formula": "KAs2Se4", "space_group": "P-1", "property": "effective masses", "method": {"name": "r²SCAN+rVV10 without spin–orbit coupling or phonons, as the bare bands' conductivity masses, averaged over each edge's carriers at 300 K", "program": "The DFT code and BoltzTraP2 26.3.1", "known_error": "In our tests against HSE06 with spin–orbit coupling, r²SCAN's mean masses were 8% off for the electrons of 12 semiconductors and 13% off for the holes of nine, which were mostly too light."}, "notes": ["A carrier's mass is the harmonic mean over directions.", "The distance to the next band is the least at one k-point, among the states within 0.1 eV of the edge.", "Coordinates of k are in the reciprocal axes of the conventional cell.", "The remaining notes are on the crystal's structure and ground state.", "The gap in r²SCAN+rVV10 is typically 20 to 30% too narrow, by our tests."], "values": {"electron_mass_mₑ": 0.56, "electron_masses_by_direction_mₑ": {"at 4° from [1−11]": 0.27, "at 15° from [110]": 0.81, "at 22° from [1−1−1]": 2.4}, "electron_density_of_states_mass_mₑ": 1.1, "effective_density_of_conduction_states_at_300_K_per_cm3": 2.9e+19, "conduction_bottom_at": "near k = (0.38, 0.46, 0.56)", "distance_to_the_next_conduction_band_eV": 0.28, "hole_mass_mₑ": 0.97, "hole_masses_by_direction_mₑ": {"at 8° from b": 0.49, "at 16° from [1−11]": 1.4, "at 17° from [10−1]": 2.8}, "hole_density_of_states_mass_mₑ": 1.7, "effective_density_of_valence_states_at_300_K_per_cm3": 5.4e+19, "valence_top_at": "near k = (0.05, −0.01, 0.42)", "distance_to_the_next_valence_band_eV": 0.32}, "structure": {"cell": {"a": 6.508, "b": 6.538, "c": 9.172, "alpha": 85.43, "beta": 80.33, "gamma": 76.58}, "sites": [["K", "2i", 0.1743, 0.1922, 0.0692], ["As", "2i", 0.1854, 0.1473, 0.5511], ["As", "2i", 0.3996, 0.5886, 0.3278], ["Se", "2i", 0.0619, 0.6812, 0.2344], ["Se", "2i", 0.1462, 0.7973, 0.6138], ["Se", "2i", 0.4093, 0.5987, 0.9029], ["Se", "2i", 0.4811, 0.0892, 0.7278]], "relaxed_in": "r²SCAN+rVV10", "starting_structure": "a calculated one from the Open Quantum Materials Database"}, "ground_state": {"method": "r²SCAN+rVV10", "program": "dft", "energy_above_hull_meV_per_atom": 0, "magnetic_order": "none"}, "run_times": {"this_property": ["r²SCAN+rVV10 single point with band energies, 5 runs (14 atoms, 32 k-points): from 11 s (bands at 289 k-points) to 41 s (bands at 252 k-points) on 16 vCPUs, summing to 1.9 min.", "r²SCAN+rVV10 single point with band energies (14 atoms, 32 k-points, bands at 2 k-points): 19 s on 4 vCPUs (Intel Xeon).", "BoltzTraP2, band interpolation and Boltzmann transport (14 atoms, 4 bands, 583 irreducible k-points): 12 s on 4 vCPUs (AMD EPYC).", "Together these used 32 vCPU-minutes."]}}